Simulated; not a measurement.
{"material": "amorphous SiO₂/largely crystalline HfO₂ with an oxide layer of 75% Ag and 25% Ti", "family": "dipole layers between amorphous silica and largely crystalline hafnia", "design": {"dopant": "Ag", "codopant": "Ti", "share": 25}, "added_cations_1e14_per_cm2": {"Ag": 5.44, "Ti": 1.81}, "method": "Learned potentials made this structure. NEP89 quenched the two films, and PET-MAD relaxed them, and then, with every mass set to 25 u, melted the middle of the stack at 5000 K, held it at 3200 K for 4.5 ps, cooled it to 1400 K in 9 ps and then to 100 K, and relaxed it. r²SCAN at 500 eV (PAW, Γ point, dipole correction) then relaxed it for up to 12 steps, towards 0.12 eV/Å. Atoms tagged 0 stayed where the potentials put them, and those tagged 2 moved as one body. The undoped stacks' and crystalline oxides' values were calculated beforehand in the DFT code, with the same PAW files. A threshold shift is the vacuum step of a blank, which is the same stack with a layer of HfO₂, less this stack's.", "check_against_measurements": "This method missed its check: for six elements, differences between mean shifts were 0.32 V off, where 0.25 was allowed and predicting no change gives 0.44. That supports a large change's direction, and not its size. The other quantities are unchecked. No measured shift was compared for Ag. Measured with Ti alone, in other stacks: about +0.25 V for 1 nm of its oxide (Maeng et al., Applied Physics Letters 96, 082905, 2010).", "limits": "There is no silicon channel, gate metal or fixed charge, and the layer was put at the interface by hand. The potentials have no explicit long-range electrostatics. PET-MAD's energies favour large dipoles more than r²SCAN's do, so it probably exaggerates differences between layers. The slab's free faces can set its gap. The melt's height is fixed by an assumed volume for each oxide, which the added thickness mostly repeats.", "note": "This is one small glass. Its step scatters from glass to glass by 0.6 to 1.2 V, depending on the layer, so only the mean of many is a prediction. A state's shares are as the DFT code divides it among the atoms, and another division would give other shares.", "zero_of_the_shifts": "The blank only adds HfO₂ to HfO₂, which should shift nothing, yet its vacuum step lies 0.26 ± 0.05 V from that of the stack with no layer, for an unknown cause. So the zero of these shifts is unsure by about that much, and those from the blank were mostly more negative than the measured ones.", "threshold_shift_of_all_cells_V": {"mean": -0.882, "standard_error": 0.079, "cells": 122, "mean_from_the_stack_with_no_layer": -0.603}, "r2SCAN": {"vacuum_step_hafnia_less_silica_eV": -1.012, "slab_gap_eV": 2.324, "highest_filled_state_shares": {"Si": 0.01, "O": 0.41, "Hf": 0.01, "Ti": 0.02, "Ag": 0.55}, "lowest_empty_state_shares": {"Si": 0.03, "O": 0.36, "Hf": 0.02, "Ti": 0.03, "Ag": 0.56}, "threshold_shift_V": -0.593, "largest_force_left_eV_per_angstrom": 0.344, "dopants": {"Ag": {"effective_coordination_number": 3.02, "oxygen_bond_angstrom": 2.277, "share_of_its_oxygens_on_Si": 0.53, "share_of_its_oxygens_on_Hf": 0.65}, "Ti": {"effective_coordination_number": 3.86, "oxygen_bond_angstrom": 1.846, "share_of_its_oxygens_on_Si": 0.56, "share_of_its_oxygens_on_Hf": 0.33}}, "Si_O_Si_bridges": 42, "oxygens_on_one_Si": 12, "O_O_bonds": 0}, "structure_from_the_learned_potentials": {"cell_angstrom": [10.5, 10.5, 29.0], "elements": "Si Si O O Si O O Si O Si Si Si O O O O Si Si O O O O Si O O O O O Si O Si O O O O O Si O Si O Si O O O O O O O O O Si O Si Si Si Si O Si O O O O O Si Si O O O O O O Si O Hf O Hf O O O O O O O O O Hf O Hf Hf O O O O O O Hf Hf O Hf Hf O O O O O O Hf Hf O Hf Hf Hf O O Hf O Hf O O Hf O Hf O O Hf Hf O Hf O O O O O O Hf O O O O Hf O Hf O O O O Ti Ag O Ag O Ag Ag O Ag Ag O Ti O", "tags": "011000010001101000101101010110100101011010111000000101110001111011010101222121111121211212211212111121122221112122212222222212112221112211221111111111111111111", "positions_angstrom": [[4.136, 7.156, 6.656], [5.626, 8.977, 16.669], [7.764, 2.423, 11.36], [8.192, 3.64, 8.975], [0.783, 10.255, 6.308], [3.46, 0.611, 9.34], [5.888, 6.121, 8.875], [3.771, 5.426, 12.849], [10.328, 5.417, 8.253], [1.398, 2.364, 6.802], [1.23, 7.497, 6.227], [4.597, 7.612, 14.474], [9.676, 9.603, 11.993], [1.045, 3.868, 6.378], [2.743, 2.764, 10.557], [9.166, 0.664, 9.173], [3.33, 0.616, 7.733], [4.938, 7.411, 9.272], [4.952, 6.456, 13.38], [4.761, 0.127, 7.194], [6.883, 9.182, 17.707], [3.544, 6.916, 15.5], [5.347, 4.935, 7.853], [3.236, 0.407, 11.877], [4.253, 4.158, 8.762], [5.918, 7.946, 15.44], [7.31, 9.97, 7.409], [1.517, 6.287, 9.986], [10.215, 8.198, 11.462], [4.71, 5.647, 6.537], [8.679, 3.49, 10.529], [0.608, 2.029, 8.183], [0.932, 1.259, 5.673], [1.076, 0.698, 10.413], [3.703, 7.352, 8.215], [4.198, 4.779, 11.425], [5.804, 9.42, 7.478], [5.329, 2.64, 10.723], [9.088, 5.59, 12.856], [8.168, 1.87, 7.028], [10.483, 1.524, 9.578], [9.794, 10.191, 6.905], [5.428, 0.028, 16.23], [5.955, 0.966, 12.704], [2.493, 6.34, 12.466], [0.265, 6.257, 5.784], [1.03, 7.616, 7.857], [5.348, 8.243, 6.41], [2.071, 10.156, 7.327], [5.714, 8.797, 8.981], [7.937, 3.423, 7.401], [10.132, 2.805, 10.488], [8.584, 0.428, 7.652], [2.621, 1.126, 10.599], [4.102, 3.622, 10.308], [2.399, 7.142, 11.058], [6.418, 3.913, 7.224], [10.377, 4.962, 6.691], [2.784, 7.264, 5.8], [3.979, 7.47, 10.629], [1.36, 8.351, 11.427], [8.767, 4.835, 11.428], [0.378, 3.854, 16.224], [0.256, 6.779, 9.022], [6.284, 2.412, 12.006], [9.603, 7.068, 12.468], [2.973, 2.084, 7.103], [9.773, 7.68, 9.935], [0.846, 8.879, 5.457], [10.162, 4.928, 13.864], [8.918, 4.305, 6.446], [6.978, 4.238, 14.411], [3.614, 0.238, 23.479], [10.234, 7.236, 22.015], [6.1, 1.986, 21.715], [8.763, 5.496, 19.392], [6.098, 5.485, 21.722], [4.642, 7.174, 19.947], [7.367, 2.056, 17.702], [4.838, 2.347, 17.842], [4.352, 8.624, 17.574], [1.706, 9.259, 18.405], [0.849, 8.984, 21.723], [8.146, 5.001, 17.317], [0.847, 5.486, 21.728], [6.02, 0.666, 18.109], [4.843, 3.776, 19.9], [2.321, 1.987, 23.107], [0.403, 0.212, 17.89], [8.863, 3.735, 23.484], [8.824, 1.991, 21.52], [4.15, 9.02, 13.862], [7.369, 0.3, 19.624], [3.577, 1.993, 21.523], [2.619, 4.573, 17.404], [10.234, 3.736, 22.012], [3.552, 2.216, 19.445], [10.021, 7.41, 19.852], [0.869, 3.605, 18.274], [8.637, 2.014, 19.437], [6.099, 8.985, 21.72], [9.973, 2.069, 17.931], [10.007, 3.612, 19.921], [3.575, 8.984, 21.526], [3.612, 3.735, 23.482], [8.821, 5.485, 21.527], [2.32, 5.484, 23.112], [0.522, 7.423, 18.06], [4.475, 0.249, 19.616], [3.468, 8.687, 19.314], [2.32, 8.984, 23.11], [8.36, 8.92, 19.42], [8.863, 0.238, 23.474], [8.861, 7.236, 23.485], [7.569, 8.984, 23.108], [5.005, 5.398, 17.784], [10.237, 0.236, 22.007], [6.422, 3.734, 23.533], [3.572, 5.485, 21.525], [7.571, 1.987, 23.104], [3.612, 7.235, 23.48], [4.987, 0.236, 22.009], [6.424, 0.238, 23.533], [1.172, 3.734, 23.539], [3.616, 5.42, 19.33], [7.569, 5.484, 23.11], [3.406, 4.451, 14.086], [6.435, 3.933, 17.83], [1.174, 0.237, 23.533], [1.171, 7.238, 23.543], [6.421, 7.236, 23.536], [9.952, 0.275, 19.824], [0.36, 0.231, 15.903], [8.234, 3.485, 15.069], [4.983, 3.735, 22.008], [8.823, 8.982, 21.525], [7.491, 3.86, 19.548], [10.211, 6.7, 16.224], [0.849, 1.988, 21.72], [4.984, 7.234, 22.009], [3.402, 1.478, 14.292], [3.902, 5.065, 16.013], [7.708, 5.618, 13.804], [2.314, 6.95, 18.956], [0.068, 5.464, 18.407], [6.205, 3.538, 13.159], [4.236, 0.305, 13.366], [10.392, 10.072, 13.968], [5.881, 4.411, 15.621], [2.927, 1.296, 16.319], [7.569, 7.096, 19.34], [1.542, 2.981, 14.393], [9.366, 1.708, 15.385], [1.986, 1.631, 18.272], [7.797, 10.358, 12.452], [7.981, 7.268, 16.617], [2.282, 3.802, 19.754], [9.643, 4.984, 15.723], [9.64, 9.012, 17.843]]}, "structure_after_r2SCAN": {"cell_angstrom": [10.5, 10.5, 29.0], "elements": "Si Si O O Si O O Si O Si Si Si O O O O Si Si O O O O Si O O O O O Si O Si O O O O O Si O Si O Si O O O O O O O O O Si O Si Si Si Si O Si O O O O O Si Si O O O O O O Si O Hf O Hf O O O O O O O O O Hf O Hf Hf O O O O O O Hf Hf O Hf Hf O O O O O O Hf Hf O Hf Hf Hf O O Hf O Hf O O Hf O Hf O O Hf Hf O Hf O O O O O O Hf O O O O Hf O Hf O O O O Ti Ag O Ag O Ag Ag O Ag Ag O Ti O", "tags": "011000010001101000101101010110100101011010111000000101110001111011010101222121111121211212211212111121122221112122212222222212112221112211221111111111111111111", "positions_angstrom": [[4.136, 7.156, 6.656], [6.23, 8.861, 16.34], [7.846, 2.402, 11.279], [8.192, 3.64, 8.975], [0.783, 10.255, 6.308], [3.46, 0.611, 9.34], [5.888, 6.121, 8.875], [3.85, 5.385, 12.757], [10.328, 5.417, 8.253], [1.398, 2.364, 6.802], [1.23, 7.497, 6.227], [4.892, 7.55, 14.286], [9.736, 9.692, 11.898], [1.045, 3.868, 6.378], [2.746, 2.76, 10.528], [9.166, 0.664, 9.173], [3.33, 0.616, 7.733], [4.938, 7.411, 9.272], [5.098, 6.376, 13.187], [4.761, 0.127, 7.194], [7.52, 9.09, 17.28], [3.856, 6.927, 15.365], [5.347, 4.935, 7.853], [3.198, 0.511, 11.946], [4.253, 4.158, 8.762], [6.318, 7.801, 15.109], [7.31, 9.97, 7.409], [1.504, 6.292, 9.999], [10.232, 8.252, 11.41], [4.71, 5.647, 6.537], [8.748, 3.504, 10.492], [0.608, 2.029, 8.183], [0.932, 1.259, 5.673], [1.084, 0.67, 10.398], [3.703, 7.352, 8.215], [4.244, 4.772, 11.322], [5.804, 9.42, 7.478], [5.358, 2.592, 10.638], [9.142, 5.644, 12.744], [8.168, 1.87, 7.028], [10.496, 1.508, 9.573], [9.794, 10.191, 6.905], [6.032, -0.094, 15.818], [6.044, 0.938, 12.576], [2.559, 6.307, 12.45], [0.265, 6.257, 5.784], [1.03, 7.616, 7.857], [5.348, 8.243, 6.41], [2.071, 10.156, 7.327], [5.714, 8.797, 8.981], [7.937, 3.423, 7.401], [10.194, 2.815, 10.458], [8.584, 0.428, 7.652], [2.62, 1.131, 10.602], [4.119, 3.578, 10.272], [2.41, 7.131, 11.066], [6.418, 3.913, 7.224], [10.377, 4.962, 6.691], [2.784, 7.264, 5.8], [3.976, 7.49, 10.618], [1.376, 8.34, 11.454], [8.848, 4.887, 11.317], [0.673, 3.799, 15.939], [0.256, 6.779, 9.022], [6.358, 2.384, 11.886], [9.508, 7.189, 12.417], [2.973, 2.084, 7.103], [9.788, 7.727, 9.897], [0.846, 8.879, 5.457], [10.28, 5.069, 13.709], [8.918, 4.305, 6.446], [7.179, 4.164, 14.235], [4.027, 0.179, 23.149], [10.646, 7.177, 21.686], [6.513, 1.928, 21.386], [9.134, 5.46, 19.041], [6.51, 5.427, 21.393], [5.063, 7.115, 19.629], [7.721, 2.027, 17.406], [5.208, 2.237, 17.522], [4.954, 8.662, 17.316], [2.236, 9.243, 17.981], [1.261, 8.925, 21.393], [8.47, 4.966, 17.036], [1.259, 5.428, 21.399], [6.419, 0.584, 17.752], [5.26, 3.713, 19.537], [2.734, 1.928, 22.778], [0.823, 0.192, 17.612], [9.275, 3.676, 23.154], [9.236, 1.933, 21.19], [4.465, 8.959, 13.671], [7.767, 0.223, 19.26], [3.989, 1.934, 21.194], [2.935, 4.557, 17.149], [10.646, 3.677, 21.683], [3.927, 2.14, 19.1], [10.457, 7.361, 19.518], [1.243, 3.524, 17.975], [8.999, 1.967, 19.121], [6.511, 8.926, 21.39], [10.318, 1.987, 17.594], [10.414, 3.54, 19.59], [3.987, 8.925, 21.197], [4.024, 3.677, 23.152], [9.233, 5.426, 21.197], [2.732, 5.426, 22.782], [0.962, 7.368, 17.742], [4.888, 0.189, 19.318], [3.941, 8.641, 19.03], [2.732, 8.926, 22.781], [8.814, 8.854, 19.072], [9.275, 0.18, 23.144], [9.274, 7.177, 23.156], [7.982, 8.926, 22.778], [5.337, 5.385, 17.531], [10.65, 0.178, 21.677], [6.834, 3.676, 23.204], [3.984, 5.426, 21.196], [7.983, 1.928, 22.774], [4.024, 7.176, 23.151], [5.399, 0.178, 21.679], [6.836, 0.179, 23.204], [1.584, 3.676, 23.21], [3.968, 5.368, 19.05], [7.981, 5.426, 22.781], [3.574, 4.371, 13.97], [6.718, 3.872, 17.62], [1.586, 0.178, 23.204], [1.584, 7.179, 23.213], [6.833, 7.178, 23.206], [10.372, 0.215, 19.509], [0.801, 0.191, 15.612], [8.495, 3.429, 14.756], [5.396, 3.677, 21.678], [9.236, 8.923, 21.196], [7.898, 3.799, 19.283], [10.605, 6.711, 15.929], [1.262, 1.929, 21.39], [5.396, 7.175, 21.68], [3.725, 1.248, 14.526], [4.216, 5.041, 15.794], [7.763, 5.607, 13.655], [2.733, 6.946, 18.689], [0.44, 5.414, 18.056], [6.307, 3.519, 13.018], [4.396, 0.27, 13.291], [10.625, 10.067, 13.787], [6.136, 4.259, 15.474], [3.456, -0.156, 16.231], [7.992, 7.071, 19.08], [1.965, 2.496, 14.715], [9.524, 1.619, 15.208], [2.362, 1.604, 17.947], [7.88, 10.342, 12.562], [8.953, 8.026, 15.214], [2.678, 3.734, 19.462], [9.912, 4.975, 15.572], [10.138, 8.957, 17.52]]}, "run_times": ["melt and quench of 2 cells with the learned potential PET-MAD, 64 runs (159 atoms): 2,038 to 5,096 s each on 4 vCPUs (AMD EPYC, Intel Xeon).", "r²SCAN relaxation, 122 runs (159 atoms): 91 to 1,051 s each on 16 vCPUs (AMD EPYC, Intel Xeon).", "HSE06 single point, 4 runs (159 atoms): 439 to 852 s each on 16 vCPUs (AMD EPYC, Intel Xeon)."]}